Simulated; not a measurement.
{"formula": "HfTiZnAl", "space_group": "P4mm", "property": "orbital make-up of the electronic states", "method": {"name": "r²SCAN, with Löwdin's projections of the states", "program": "our DFT code", "known_error": "In our tests on 61 crystals, our DFT code and VASP agreed within 0.05 eV on a centre and 1 point on a share nine times in ten, but another choice of orbitals often changes a share by 10 to 60% of itself, and typically moves a centre by 0.1 eV, or by 0.3 for an early metal's d and 0.7 for a metal's p."}, "notes": ["Our DFT code projects the states on free atoms' orbitals, made orthogonal by Löwdin's method, and our own script averages over energy, so counts and shares are approximate.", "A shell's centre is the mean energy of the middle 80% of its filled states, over all its element's atoms, and its marks are the means around their 10% and 90% points. Its count includes its share of the bonds, so a formally empty shell has one too.", "In our tests against measurement (in arXiv:1505.05245 and arXiv:2007.11150), r²SCAN put the d states of Zn and Cd 1.6 to 3.2 eV too high.", "Energies are from the Fermi level, and states are counted down to −17 eV. A shell may have gaps between its marks, so its centre is a mean and needn't be a level. Weight in a distant band can pull a mark far out, and the centre too.", "Densities of states are of both spins, and are converged to about 5%, except beside narrow peaks and in dips. Those at the Fermi level are averaged over about 0.1 eV, so beside a steep edge they take in its tail.", "The rest of the states lies in shells that aren't named, such as most elements' outer s, or in no orbital, as between the atoms. Most metals' empty p shells aren't projected on, so their neighbours' counts and shares take in part of that weight.", "These states are calculated without spin–orbit coupling, which would split Hf 5d.", "The remaining notes are on the crystal's structure and ground state.", "r²SCAN can give a metal moments that are too large, or that the real one lacks, and can choose the wrong order."], "caution": "The crystal's structure or ground state is in some doubt; see the notes after the results.", "values": {"filled_shells": {"Hf 5d": {"electrons_per_atom": 3.4, "centre_eV": -1.97, "lower_mark_eV": -5.3, "upper_mark_eV": -0.3}, "Ti 3d": {"electrons_per_atom": 3.0, "centre_eV": -1.59, "lower_mark_eV": -4.1, "upper_mark_eV": -0.3}, "Zn 3d": {"electrons_per_atom": 9.9, "centre_eV": -7.31, "lower_mark_eV": -7.6, "upper_mark_eV": -7.0}, "Al 3p": {"electrons_per_atom": 2.4, "centre_eV": -3.09, "lower_mark_eV": -6.6, "upper_mark_eV": -1.0}}, "states_at_the_fermi_level_per_eV_per_atom": 0.57, "mean_states_per_eV_per_atom_in_ranges_from_the_fermi_level": {"−1.5 to 0 eV": 0.69, "−0.3 to 0 eV": 0.63, "0 to 0.3 eV": 0.54, "0 to 1.5 eV": 0.71}, "shares_at_the_fermi_level_percent": {"Hf 5d": 41, "Ti 3d": 39, "Al 3p": 7, "Zn 3d": 1, "the rest": 13}, "states_at_the_fermi_level_per_eV_per_atom_of_its_element": {"Hf 5d": 0.93, "Ti 3d": 0.88, "Zn 3d": 0.016, "Al 3p": 0.15}}, "structure": {"cell": {"a": 2.929, "c": 7.931}, "sites": [["Hf", "1a", 0, 0, 0], ["Ti", "1a", 0, 0, 0.4914], ["Zn", "1b", 0.5, 0.5, 0.2555], ["Al", "1b", 0.5, 0.5, 0.7375]], "relaxed_in": "r²SCAN", "starting_structure": "a calculated one from the Alexandria database"}, "ground_state": {"method": "r²SCAN", "program": "our DFT code", "energy_above_hull_meV_per_atom": 78, "magnetic_order": "ferromagnetic", "kind_of_order_is_decided_in_this_method": false}, "notes_on_the_results": {"notes": ["Within 1.5 eV of the Fermi level the density of states, per eV and atom and averaged over about 0.1 eV, is highest (0.98) at +1.45 eV. Within 1.5 eV of the Fermi level it is lowest (0.53) at +0.15 eV.", "The remaining notes are on the crystal's structure and ground state.", "The magnetic order is undecided, since the lowest states are too close to rank with confidence."]}, "run_times": {"this_property": ["Our DFT code, r²SCAN single point with density of states (4 atoms, 720 k-points, 4,356-point k-mesh for the density of states, spin-polarised): 1.7 min on 4 vCPUs (Intel Xeon)."]}}